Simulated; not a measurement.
{"formula": "RhPtBi2", "space_group": "Pm", "property": "optical response and colour of a metal", "method": {"name": "r²SCAN", "program": "dft", "known_error": "In our tests on 21 metals, its reflectance near 633 nm missed the measured one by 4 percentage points in the median, but by 19 to 28 in copper, TiN and AuAl₂, and in an earlier test by 38 in VN."}, "notes": ["The spectrum is that of independent particles, without local fields or spin–orbit coupling. The free electrons' damping isn't calculated, but taken as 0.1 eV. The transitions between bands are smeared by 0.1 eV, and their lifetimes, which would smooth peaks and dips, are left out.", "A reflectance is a flat surface's at normal incidence, and the colour is that of its mirror reflection in daylight. They and ε are means over polarisations. The film is free-standing and has that mean ε, and the sunlight is AM1.5G. The sphere is far smaller than the wavelength, and a value for a range is a mean over photon energy.", "The lowest plasmon is taken as the first energy at which ε₁ rises through zero with an ε₂ under 2, or under 5 if that zero is sharp. The strongest peak of energy loss can lie far higher. Over 8 eV ε₁ often grazes zero, so the plasmon can be many eV wide, and another zero could have counted. Its energy hasn't been tested against measurement."], "caution": "The crystal's structure or ground state is in some doubt; see the notes after the results.", "structure": {"cell": {"a": 3.991, "b": 3.941, "c": 5.545, "beta": 104.32}, "sites": [["Rh", "1a", 0, 0, 0], ["Pt", "1b", 0.2957, 0.5, 0.3562], ["Bi", "1a", 0.8183, 0, 0.4727], ["Bi", "1b", 0.4909, 0.5, 0.8926]], "relaxed_in": "r²SCAN", "starting_structure": "a calculated one from the Alexandria database"}, "values": {"unscreened_plasma_energy_of_free_electrons_eV": 5.45, "least_unscreened_plasma_energy_over_polarisations_eV": 4.76, "polarisation_of_plasmon_and_onset": "in the direction in which the crystal conducts best", "lowest_plasmon_eV": 14.52, "interband_onset_eV": null, "reflectance_percent": {"450 nm": 62, "550 nm": 63, "633 nm": 65, "650 nm": 65}, "permittivity_at_633_nm": {"ε1": -8.6, "ε2": 28}, "interband_ε2": {"0.5 eV": 65, "0.75 eV": 56, "1 eV": 50, "1.25 eV": 44, "1.5 eV": 37, "2 eV": 27, "3 eV": 16, "5 eV": 8.5}, "plasmonic_quality_−ε1/ε2_at_633_nm": 0.3, "colour_CIELAB": {"L*": 84, "a*": 1, "b*": 1, "C*": 2}, "sunlight_absorbed_by_an_opaque_piece_percent": 33, "daylight_through_a_10_nm_film_percent": 17, "width_of_hyperbolic_range_eV": 0.0, "absorption_of_a_small_sphere_in_water_um2_per_um3": {"400 to 700 nm": 12, "700 to 1350 nm": 3.4}, "mean_interband_ε2_from_800_to_2500_nm": 49}, "ground_state": {"method": "r²SCAN", "program": "dft", "energy_above_hull_meV_per_atom": 97, "magnetic_order": "none"}, "notes_on_the_results": {"notes": ["The free electrons' plasma energy is 5.45 eV (6.3 at 25° from a, 5.2 along b and 4.8 at 39° from c). The plasmon is given for light polarised in the direction in which the crystal conducts best. With the transitions between bands, the lowest plasmon lies at 14.52 eV, where that polarisation's ε₁ rises through zero and ε₂, with the free electrons' part, is 1.5.", "For light polarised in the direction in which the crystal conducts best, the ε₂ of the transitions between bands is already over 1 at 0.3 eV, the lowest energy that is looked at, so no onset is given. A clear window, in which it stays under 1 just above the plasmon, is looked for only where the plasmon lies under 5 eV.", "At 633 nm, depending on the polarisation, the reflectance runs from 62 to 68%, a contrast of 6 points.", "The absorption of a small sphere of it in water has no strong, clear peak between 0.5 and 5 eV, but rises to 63 μm² per μm³ by 5 eV. The sphere's plasmon needs ε₁ near −3.5 and a small ε₂.", "From 1.24 eV to 1.81 eV, ε₁ is negative for one polarisation and positive for another. But to count as hyperbolic it has to be larger in size than ε₂ in both, and no such range is 0.05 eV wide. Within that stretch it comes nearest at 1.56 eV, where ε is −17 + 38i at 9° from a and 2.7 + 32i nearly perpendicular to the ab plane.", "The remaining notes are on the crystal's structure and ground state.", "The crystal's relaxation moved far from the starting structure.", "Another structure of this formula, one from OQMD in space group P-3m1, lies 91 meV per atom below the crystal."]}, "run_times": {"this_property": ["r²SCAN single point with independent-particle optics (4 atoms, 672 k-points, 336-point k-mesh for the optics, 69 bands, k·p interpolation between the k-points): 2.6 min on 4 vCPUs (Intel Xeon)."]}}